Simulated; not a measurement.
{"formula": "Fe7Pt", "space_group": "Im-3m", "property": "phonon-limited electrical resistivity", "method": {"name": "Harmonic phonons and their coupling to each spin's electrons by linear response in PBEsol, without spin–orbit coupling, and then the Boltzmann equation with the spins held in the ground state's order, whose result our own script scales to the converged plasma energies", "program": "dft", "known_error": "It leaves out magnons and disorder of the spins, and in our tests it gave 0.24 to 0.79 times the measured resistivities of seven magnets that are ordered at 300 K, and Fe's current a polarisation of 21%, against 77% measured in a film (arXiv:2412.20531). Those tests had a wider smearing, of Methfessel and Paxton's kind, than this run, whose Gaussian of 0.05 eV we haven't tested against measurements."}, "notes": ["Its metals are perfectly ordered here, and a real alloy of them may not be. The resistivity is the ordered model's. Scattering by disorder is left out, and can far outweigh the phonons', so the disordered alloy's may be many times higher.", "The mesh of phonons stands for a supercell 15 Å wide.", "The current is shared between the spins by Ziman's formula, as if only phonons scattered, and no collision flipped a spin.", "Magnons and disorder of the spins are left out. They add to the resistivity and mix the two spins' currents, the more so the nearer the ordering temperature is, which isn't calculated here. Spin–orbit coupling, which mixes the spins, is left out too, and may matter with Pt.", "A magnet's phonons are interpolated plainly, with no correction from the mesh for the Fermi surface, which can put λ a fifth or more off.", "These numbers are for spins that are held in order, which can itself make directions differ. If the real crystal orders only below 300 K, or not at all, then at 300 K its current isn't polarised, and any disordered moments may scatter more than the phonons do.", "It's in PBEsol since we don't run r²SCAN's linear response on magnets.", "The remaining notes are on the crystal's structure and ground state.", "r²SCAN puts the magnetic metals Cr, Fe and Co too low in energy beside many of their compounds, so one that has been made can seem unstable, most of all where that element is among its competing phases.", "r²SCAN can give a metal moments that are too large, or that the real one lacks, and can choose the wrong order."], "caution": "Some of these results are doubtful; see the notes after them.", "values": {"resistivity_300K_microohm_cm": 4.8, "current_weighted_mean_free_path_300K_nm": 31, "currents_spin_polarisation_towards_the_majority_percent": 78, "carriers_by_spin": {"majority": {"plasma_energy_eV": 4.5, "states_at_fermi_level_per_eV_per_atom": 0.26, "electron_phonon_coupling_lambda": 0.093, "transport_electron_phonon_coupling": 0.1}, "minority": {"plasma_energy_eV": 3.0, "states_at_fermi_level_per_eV_per_atom": 0.38, "electron_phonon_coupling_lambda": 0.34, "transport_electron_phonon_coupling": 0.37}}}, "structure": {"cell": {"a": 5.827}, "sites": [["Fe", "6b", 0, 0.5, 0.5], ["Fe", "8c", 0.25, 0.25, 0.25], ["Pt", "2a", 0, 0, 0]], "relaxed_in": "r²SCAN", "starting_structure": "a calculated one, made by putting other elements into a structure from the Materials Project or the Crystallography Open Database and relaxing it with the learned potential PET-OMat"}, "ground_state": {"method": "r²SCAN", "program": "dft", "energy_above_hull_meV_per_atom": 9, "magnetic_order": "ferromagnetic"}, "notes_on_the_results": {"notes": ["The values aren't for the structure given, but for the one to which it relaxes again in PBEsol, where its volume is 4.0% smaller. The moments within its atoms' spheres are 10% below the ground state's, and its net moment is 18.43 μB per formula unit, against the ground state's 19.77.", "Any mean free path isn't scaled to the converged plasma energies, and its convergence wasn't checked. With an eighth of the points on the mesh for the Fermi surface, the resistivity differs by 1%. For a spin that carries much of the current, the density of states on the mesh for the Fermi surface is 6% below the converged one, so λ is probably about as much too low. The phonons' own mesh wasn't refined. The phonons were calculated directly at none of the wavevectors that would double the primitive cell, so an instability there could be missed.", "The remaining notes are on the crystal's structure and ground state.", "Another structure of this formula, one from our own calculations in space group Cmmm, lies 5 meV per atom below the crystal."]}, "run_times": {"this_property": ["PBEsol single point, 2 runs (8 atoms, spin-polarised): 6 s (5×5×5 k-mesh) and 11 s (10×10×10 k-mesh) on 4 vCPUs (AMD EPYC).", "PBEsol relaxation (8 atoms, 8×8×8 k-mesh, spin-polarised, 5 steps): 14 s on 4 vCPUs (AMD EPYC).", "PBEsol DFPT electron–phonon coupling with its ground state and Boltzmann resistivity (8 atoms, 9×9×9 k-mesh, 3×3×3 q-mesh, 18×18×18 fine k- and q-mesh, spin-polarised): 24 min on 60 vCPUs (Intel Xeon).", "Together these used 24 vCPU-hours."]}}